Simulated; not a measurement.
{"formula": "Tl(IO3)3", "space_group": "R-3", "property": "lattice thermal conductivity", "of": {"temperature_K": 300}, "method": {"name": "the phonons' Boltzmann equation with three-phonon, four-phonon and isotope scattering, and wave-like tunnelling between branches, on forces from r²SCAN+rVV10", "program": "The DFT code, phono3py 4.13 and FourPhonon 1.3, with our own scripts for the force constants", "known_error": "Our test against measurement left out runs that failed such a check."}, "notes": ["The crystal is taken as perfectly ordered, and any mixing of its elements on one kind of site, as in a solid solution, would usually lower the conductivity, and greatly if their masses differ widely.", "An element's sites are numbered in the order in which the structure lists them.", "Wavevectors q are in the reciprocal axes of the conventional cell.", "The vibrations are calculated without spin–orbit coupling, which can shift them with such heavy atoms.", "The remaining notes are on the crystal's structure and ground state.", "The gap in r²SCAN+rVV10 is typically 20 to 30% too narrow, by our tests."], "caution": "Some of these results are doubtful; see the notes after them.", "structure": {"cell": {"a": 9.829, "c": 14.155}, "sites": [["Tl", "6c", 0, 0, 0.1751], ["I", "18f", 0.0033, 0.2958, 0.5837], ["O", "18f", 0.0379, 0.1914, 0.2779], ["O", "18f", 0.0357, 0.7546, 0.5407], ["O", "18f", 0.0522, 0.2101, 0.9113]], "relaxed_in": "r²SCAN+rVV10", "starting_structure": "a calculated one from the Materials Project"}, "values": {"conductivity_W_per_m_K": null}, "ground_state": {"method": "r²SCAN+rVV10", "program": "dft", "energy_above_hull_meV_per_atom": 0, "magnetic_order": "none"}, "notes_on_the_results": {"notes": ["The conductivity isn't settled, since much of the heat would pass by tunnelling between modes, which this method overestimates in a crystal of weakly bound layers, chains or molecules.", "The solution itself came to 0.83 W/(m K), as a mean over directions. That and the figures below may be far off, and count as no values. The force constants were fitted to the forces in 54 randomly displaced supercells, with Born charges found by perturbation theory with r²SCAN.", "By direction, the solution came to 0.94 W/(m K) in the plane of a and b, and 0.62 along c. The lowest isn't settled, since much of it is tunnelling between modes, which this method overestimates across weakly bound layers or chains.", "The heat capacity is 2.13 MJ/(m³ K). In displacements as large as classical thermal motion's, the cubic forces are 16% of the harmonic ones. The strongest bonds set that figure, which says little of a loosely held atom. Over all the modes, most of which carry little heat, the phonons' widths are on average 7.4% of their frequencies, and would be 4.6% without four-phonon scattering. Four-phonon collisions make 30% of the scattering of those that carry the heat.", "Half of the heat is carried by phonons below 29 cm⁻¹, and nine tenths below 143, in a spectrum that reaches 824 and whose widest gap runs from 423 to 659. Half is carried by free paths of over 4.7 nm, in modes that hold 0.73% of the heat capacity. Half is carried by phonons that are faster than 1.7 km/s, and half by those that live longer than 2.5 ps. These medians follow whichever modes still carry the heat, so more scattering can raise them.", "By frequency, in steps of 50 cm⁻¹ from zero, the shares of the heat are 70, 14, 7, 2, 1, 1 and 1%, with 4% above 350. By branch, counted from the lowest at each wavevector, the first 6 carry 14, 32, 19, 4, 3 and 3%, and the other 72 together 25%.", "These are the 8 modes with the largest shares of the heat on this mesh of 225 wavevectors, each with its number of equivalent wavevectors, its frequency, speed and lifetime, and their joint share: branch 3 at q = (1/5, 0, 0), ×6, 26 cm⁻¹, 3.1 km/s, 7.4 ps, 8.8%; branch 2 at q = (1/5, 0, 0), ×6, 17 cm⁻¹, 2.3 km/s, 12 ps, 7.3%; branch 2 at q = (1/5, 0, 1/3), ×6, 20 cm⁻¹, 2.6 km/s, 6.2 ps, 4.5%; branch 3 at q = (0, 0, 1/3), ×2, 21 cm⁻¹, 2.4 km/s, 15 ps, 4.0%; branch 2 at q = (1/5, 1/5, 0), ×6, 26 cm⁻¹, 2.5 km/s, 6.7 ps, 3.9%; branch 1 at q = (1/5, 0, 1/3), ×6, 16 cm⁻¹, 1.9 km/s, 7.9 ps, 3.1%; branch 1 at q = (1/5, 0, 0), ×6, 9 cm⁻¹, 1.3 km/s, 14 ps, 2.7%; branch 2 at q = (0, 1/5, 1/3), ×6, 17 cm⁻¹, 1.9 km/s, 6.1 ps, 2.2%. The modes nearest Γ also stand for the longer waves that the mesh misses, so their shares, and those of the lowest frequencies, depend on the mesh. The four-phonon rates are sampled at random, so the lifetime and share of a mode that is scattered mostly that way can be far off.", "It would be 27% higher without four-phonon scattering, the same with one isotope of each element, and the same by relaxation times. Tunnelling between modes gives 51% of it, or 0.43 W/(m K), which is left out of the shares of the heat above. Our own correction for the longest sound waves, which phono3py's mesh samples poorly, gives 8% of the conductivity. In grains of 100 nm, whose walls scatter every phonon, it is 0.79 W/(m K), or 95% as much. That includes 0.43 W/(m K) of tunnelling, which was calculated again with the walls' scattering added to the modes' widths. Of the heat in those grains, tunnelling aside, half is carried below 33 cm⁻¹ and nine tenths below 151, and the lowest three branches carry 62%. Tunnelling isn't calculated again for the mean values without four-phonon scattering and with one isotope of each element, but is held at 0.43 W/(m K).", "By the fitted force constants, the lowest optical mode at Γ is 56 cm⁻¹, with 64% of its kinetic energy on I, 23% on O (18% on O2) and 14% on Tl; and the lowest mode of the waves that double the cell, at q = (0, 1/2, 1), is 20 cm⁻¹, with 68% of its kinetic energy on I and 26% on O (22% on O2). Under 40 cm⁻¹ the fit can be off by tens of cm⁻¹, and can hide a weak instability. A mode can be low because its atoms are heavy, so these shares needn't show which atom is held most loosely.", "At 300 K its phonons are strongly damped. Heat then also shifts their frequencies, which is left out, and can change the value by a third or more.", "In its harmonic spectrum, by frozen waves, a mode at Γ or on the zone's boundary is too soft, beside the calculation's noise, to be sure of its frequency or that it's real."]}, "run_times": {"this_property": ["Drawing of randomly displaced supercells: 2 s on 4 vCPUs (AMD EPYC).", "r²SCAN+rVV10 single point, 58 runs: from 10 s (78 atoms, 4 k-points) to 28 s (130 atoms, 4 k-points) on 16 vCPUs (AMD EPYC), summing to 17 min.", "r²SCAN DFPT permittivity and Born charges with their ground state (26 atoms, 50 k-points, further k-points of its own for the field's response): 20 s on 16 vCPUs (AMD EPYC).", "phono3py and FourPhonon, phonon Boltzmann transport with three-phonon scattering and randomly sampled four-phonon processes, after a fit of force constants to given forces (26 atoms, 225 three-phonon q-points): 5.5 min on 16 vCPUs (AMD EPYC).", "Together these used 6.1 vCPU-hours."]}}